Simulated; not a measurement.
{"formula": "Mg3HgS4", "space_group": "Pmn2_1", "property": "Bader charges", "method": {"name": "r²SCAN, with Bader's analysis of the density", "program": "our DFT code", "known_error": "In our tests on over 100 crystals, our DFT code's and VASP's mean charges of an element differed by 0.01 e in the median, and by about 0.3 e at most, in perchlorates, where our DFT code's match a calculation with all the electrons."}, "notes": ["A Bader charge is not an oxidation state: in a salt it's usually smaller, and in an alloy it also counts how the atoms share the space.", "Our own script averages the atoms' charges, and gives any maximum of the density on a bond between two like atoms of a non-metal or metalloid to those atoms.", "The values leave out spin–orbit coupling.", "The remaining notes are on the crystal's structure and ground state.", "The gap in r²SCAN is typically 20 to 30% too narrow, by our tests."], "values": {"mean_charges_e": {"Mg": 1.68, "Hg": 0.6, "S": -1.41}, "mean_basin_volumes_Å3": {"Mg": 6.4, "Hg": 25.0, "S": 35.9}}, "structure": {"cell": {"a": 8.113, "b": 7.028, "c": 6.586}, "sites": [["Mg", "2a", 0, 0.1688, 0], ["Mg", "4b", 0.2501, 0.6664, 0.0005], ["Hg", "2a", 0, 0.8333, 0.4975], ["S", "2a", 0, 0.1788, 0.6276], ["S", "2a", 0, 0.8354, 0.1065], ["S", "4b", 0.2414, 0.3391, 0.1281]], "relaxed_in": "r²SCAN", "starting_structure": "a calculated one from the Alexandria database"}, "ground_state": {"method": "r²SCAN", "program": "our DFT code", "energy_above_hull_meV_per_atom": 29, "magnetic_order": "none"}, "run_times": {"this_property": ["Our DFT code, r²SCAN single point with Bader charges (16 atoms, 120 k-points): 52 s on 4 vCPUs (AMD EPYC)."]}}